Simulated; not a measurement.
{"formula": "AgMg2AlTe4", "space_group": "I-42m", "property": "vacancy", "of": {"defect": "Mg vacancy", "charge": 0}, "method": {"name": "r²SCAN+rVV10 supercell, relaxed in a fixed cell", "program": "dft", "known_error": "In 25 pure metals the vacancy's energy was 0.3 eV from the measured one on average and up to 1.1 eV off, and five vacancies other than O's in compounds with a gap were 0.2 to 1.1 eV too low; no alloy or metallic compound was checked, and of magnetic compounds only two oxides, whose O vacancies were 0.3 and 0.9 eV too high."}, "notes": ["It is in a supercell of 64 atoms that repeats every 12.8 Å.", "In the compound the chemical potential of Mg is at most its element's, and wherever it is lower, the vacancy costs less by as much.", "Only the neutral defect was calculated, though in a crystal with a gap a charged one may cost less.", "The values leave out spin–orbit coupling.", "The remaining notes are on the crystal's structure and ground state.", "r²SCAN+rVV10 puts Cu's and Ag's filled d levels too high, so such a compound's gap is typically 0.6 to 1.1 eV too narrow, and can close.", "With spin–orbit coupling a gap in r²SCAN+rVV10 is usually too narrow, so it needn't be nearer the real one than the gap without."], "structure": {"cell": {"a": 6.402, "c": 12.414}, "sites": [["Ag", "2a", 0, 0, 0], ["Mg", "4d", 0, 0.5, 0.25], ["Al", "2b", 0, 0, 0.5], ["Te", "8i", 0.2378, 0.2378, 0.3794]], "relaxed_in": "r²SCAN+rVV10", "starting_structure": "a calculated one from the Alexandria database"}, "values": {"formation_energy_with_its_atom_put_in_its_element_eV": 3.9, "the_same_with_no_atom_moved_eV": 4.09, "element_as": "hcp Mg (space group P6_3/mmc)", "change_of_net_moment_muB": 2.0}, "ground_state": {"method": "r²SCAN+rVV10", "program": "dft", "energy_above_hull_meV_per_atom": 6, "magnetic_order": "none"}, "notes_on_the_results": {"notes": ["Relaxing moves the nearest atoms: 4 Te by 0.23 Å inwards.", "The crystal's gap in r²SCAN+rVV10 is 2.31 eV, and the vacancy leaves 2.0 empty states about 0.1 eV above the valence band.", "A learned potential (PET-OMat) gave DFT its first guess, and found no other low minimum by pushing the atoms around this vacancy. Two further starting structures for DFT had a new bond between two of the vacancy's anions. Those gave no clearly lower form. Also relaxed: the same site from a starting structure with bonded anions, 0.39 eV higher (its largest move is Te's 1.08 Å and its shortest new contact is Te–Te at 2.82 Å); the same site from a starting structure with bonded anions, 0.44 eV higher (its largest move is Te's 0.82 Å and its shortest new contact is Te–Te at 2.88 Å). A hybrid might put the form with bonded anions lowest, since a functional without exact exchange favours holes that are spread out. HSE with 34.5% exact exchange and spin–orbit coupling puts the Te–Te pair of CdTe's Cd vacancy 0.52 eV under the tetrahedral form (Kavanagh et al., arXiv:2103.00984)."]}, "run_times": {"this_property": ["The learned potential PET-OMat, relaxations of a supercell with a vacancy (63 atoms, 1 defect position): 23 s on 16 vCPUs (AMD EPYC).", "r²SCAN+rVV10 relaxation in a fixed cell, 5 runs (4 k-points): from 25 s (63 atoms, 4 steps) to 60 s (63 atoms, 9 steps) on 16 vCPUs, summing to 3.6 min.", "r²SCAN+rVV10 single point, 10 runs (63 atoms, spin-polarised): from 33 s (4 k-points) to 75 s (16 k-points) on 16 vCPUs (AMD EPYC), summing to 6.8 min.", "r²SCAN+rVV10 single point, 2 runs (8 atoms): 7 s (32 k-points) and 9 s (128 k-points) on 4 vCPUs (AMD EPYC).", "Together these used 2.9 vCPU-hours.", "Its runs, timed or not, include those on the perfect crystal, but not any shared ones behind its element's energy."]}}